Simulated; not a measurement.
{"formula": "Mg2In3TiS8", "space_group": "R-3m", "property": "effective masses", "method": {"name": "r²SCAN without spin–orbit coupling or phonons, as the bare bands' conductivity masses, averaged over each edge's carriers at 300 K", "program": "The DFT code and BoltzTraP2 26.3.1", "known_error": "We have no test on magnets or on bands as narrow as its holes', whose masses depend strongly on the functional, and whose real carriers often hop as small polarons."}, "notes": ["A carrier's mass is the harmonic mean over directions.", "The distance to the next band is the least at one k-point, among the states within 0.1 eV of the edge.", "A density-of-states mass is that of one band with both spins which would hold as many carriers.", "Spin–orbit coupling on its heavy atoms can change the masses markedly.", "The moments are held in their order, which a real crystal may have lost at 300 K. Another order, even of nearly the same energy, can halve or double a heavy mass.", "Coordinates of k are in the reciprocal axes of the conventional cell.", "The remaining notes are on the crystal's structure and ground state.", "r²SCAN can choose the wrong magnetic order, or give one to a crystal that really has none."], "caution": "Some of these results are doubtful; see the notes after them.", "values": {"electron_mass_mₑ": 0.94, "electron_masses_by_direction_mₑ": {"in the ab plane": 1.6, "along c": 0.52}, "electron_density_of_states_mass_mₑ": 1.0, "effective_density_of_conduction_states_at_300_K_per_cm3": 2.6e+19, "conduction_bottom_at": "Γ", "distance_to_the_next_conduction_band_of_its_spin_eV": 0.0, "distance_to_the_conduction_bottom_of_the_other_spin_eV": 0.19, "hole_mass_mₑ": 7.4, "hole_masses_by_direction_mₑ": {"in the ab plane": 7.7, "along c": 6.9}, "hole_density_of_states_mass_mₑ": 7.7, "effective_density_of_valence_states_at_300_K_per_cm3": 5.4e+20, "valence_top_at": "near k = (0.25, 0.5, 0.5)", "distance_to_the_next_valence_band_of_its_spin_eV": 1.32, "distance_to_the_valence_top_of_the_other_spin_eV": 1.3}, "structure": {"cell": {"a": 7.609, "c": 18.368}, "sites": [["Mg", "6c", 0, 0, 0.3759], ["In", "9d", 0.5, 0, 0.5], ["Ti", "3a", 0, 0, 0], ["S", "6c", 0, 0, 0.2423], ["S", "18h", 0.1546, 0.8454, 0.0815]], "relaxed_in": "r²SCAN", "starting_structure": "a calculated one from the Materials Project"}, "ground_state": {"method": "r²SCAN", "program": "dft", "energy_above_hull_meV_per_atom": 33, "magnetic_order": "ferromagnetic", "kind_of_order_is_decided_in_this_method": false}, "notes_on_the_results": {"notes": ["Two bands of one spin meet at the conduction bottom.", "HSE06 puts the valence top near k = (0.33, 0.33, 0), so the holes' masses may differ from these.", "The gap of these bands, 0.44 eV, is well under HSE06's, 1.88, but HSE06 can overstate the gaps of such compounds, so either may be the nearer.", "The real crystal may be a metal, without these band edges.", "The remaining notes are on the crystal's structure and ground state.", "The magnetic order is undecided, since the lowest states are too close to rank with confidence.", "The gap depends on the order: in r²SCAN and on the same k-points, another state, with opposed spins and no net moment, has a gap that is 0.06 eV wider.", "Without a U, the gap in r²SCAN of a compound with moments on an open d shell can be several times too narrow."]}, "run_times": {"this_property": ["r²SCAN single point with band energies, 6 runs (14 atoms, 128 k-points, spin-polarised): from 11 s (bands at 32 k-points) to 55 s (bands at 225 k-points) on 16 vCPUs (AMD EPYC), summing to 3.5 min.", "r²SCAN single point with band energies (14 atoms, 128 k-points, bands at 1 k-point, spin-polarised): 19 s on 4 vCPUs (AMD EPYC).", "BoltzTraP2, band interpolation and Boltzmann transport (14 atoms, 5 bands, 540 irreducible k-points): 18 s on 4 vCPUs (AMD EPYC).", "Together these used 58 vCPU-minutes."]}}